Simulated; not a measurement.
{"formula": "Rb4NaHg3F12", "space_group": "Im-3m", "property": "relaxed structure and formation energy", "method": {"name": "r²SCAN", "program": "dft", "known_error": "On oxides and halides in our tests, it missed measured formation enthalpies by 0.07 eV per atom and volumes by 1% on average. Its competing phases and elements may have used any of our builds. Put on one zero, their energies agreed within 0.13 meV per atom in nine of ten, but about one magnetic run in fifty ended in another state."}, "notes": ["A learned potential took the relaxation's first steps, and DFT finished it. No distortion of lower symmetry was looked for, except any that an order of spins or orbitals brings, so the crystal may be unstable against one.", "The values with spin–orbit coupling rest on a further run, with no atom moved and the spins started along c. All the others leave it out.", "The hull is built from a list of measured and predicted phases of these elements, in the same method. Most of those were relaxed by a learned potential and then loosely by DFT, which in a few left the potential's cell as it was.", "The states at the Fermi level are averaged over about 0.1 eV.", "A label such as F1 counts that element's sites, in the structure's order.", "The formation energy is relative to bcc Rb, bcc Na, solid Hg and F₂ molecules.", "Our list of phases has no other structure of this formula, so none was compared.", "Without a U, r²SCAN can turn an insulating oxide or halide with moments into a metal.", "r²SCAN can give a metal moments that are too large, or that the real one lacks, and can choose the wrong order."], "caution": "Some of these results are doubtful; see the notes after them.", "structure": {"cell": {"a": 8.949}, "sites": [["Rb", "8c", 0.25, 0.25, 0.25], ["Na", "2a", 0, 0, 0], ["Hg", "6b", 0, 0.5, 0.5], ["F", "12d", 0.25, 0, 0.5], ["F", "12e", 0.2561, 0, 0]], "relaxed_in": "r²SCAN", "before_relaxation": {"source": "a calculated one from the Alexandria database", "space_group": "Im-3m", "cell": {"a": 9.13}, "sites": [["Rb", "8c", 0.25, 0.25, 0.25], ["Na", "2a", 0, 0, 0], ["Hg", "6b", 0, 0.5, 0.5], ["F", "12d", 0.25, 0, 0.5], ["F", "12e", 0.257, 0, 0]]}}, "values": {"formation_energy_eV_per_atom": -2.266, "energy_above_hull_meV_per_atom": 1, "cohesive_energy_eV_per_atom": 3.07, "band_gap_eV": 0.0, "states_at_fermi_level_per_eV_per_atom": 0.26, "unenhanced_sommerfeld_coefficient_mJ_per_K2_per_mol_of_atoms": 0.61, "density_g_per_cm3": 5.54, "volume_Å3_per_atom": 17.92, "magnetic_order": "ferromagnetic", "kind_of_order_is_decided_in_this_method": true, "net_moment_μB_per_formula_unit": 1.0, "formation_energy_with_spin_orbit_eV_per_atom": -2.264, "band_gap_with_spin_orbit_eV": 0.0, "states_at_fermi_level_with_spin_orbit_per_eV_per_atom": 0.29, "dimensions_of_bonding": 3, "is_polar": false, "nearest_neighbours_Å": {"Hg–F": 2.18, "Na–F": 2.29, "Rb–F": 3.16}, "neighbours": {"Rb": "12 F at 3.16 Å [RbF₁₂ cuboctahedron]", "Na": "6 F at 2.29 Å [NaF₆ octahedron]", "Hg": "6 F (2 at 2.18 and 4 at 2.24 Å) [HgF₆ octahedron]", "F1": "2 Hg at 2.24 Å (180° apart) and 4 Rb at 3.16 Å", "F2": "1 Hg at 2.18 Å, 1 Na at 2.29 Å and 4 Rb at 3.16 Å"}, "shortest_distances_of_other_pairs_Å": {"Rb–Na": 3.87, "Rb–Hg": 3.87}, "lowest_mixture_of_other_formulas": [{"formula": "Rb3NaHg2F9", "space_group": "P-3m1", "share_of_atoms": 0.75, "formation_energy_eV_per_atom": -2.297, "structure_is_from": "Alexandria"}, {"formula": "RbHgF3", "space_group": "Pnma", "share_of_atoms": 0.25, "formation_energy_eV_per_atom": -2.174, "structure_is_by_analogy": true}], "energy_above_that_mixture_meV_per_atom": 1}, "notes_on_the_results": {"notes": ["Through its 6 F, Na shares corners with 6 Hg. Through its 6 F, Hg shares corners with 2 Na and 4 Hg (Hg–F–Hg 180°). That count leaves out Rb.", "The RbHgF₃ in the mixture lies 11 meV per atom below a measured form, which is in space group Pm-3m (COD 1527534).", "The relaxed crystal is itself among the listed phases, one from Alexandria.", "Its Fermi level lies about 0.3 eV below a gap of about 2.3 eV, with 1 hole between them for every 20 atoms. A functional without exact exchange, or a high symmetry, can spread out a carrier that the real crystal traps."]}, "run_times": {"relaxation_and_ground_state": ["The learned potential PET-MAD, first guess at the structure, which DFT may not use (20 atoms): 11 s on 4 vCPUs (AMD EPYC).", "r²SCAN single point, 6 runs (20 atoms): from 5 s (4×4×4 k-mesh, light settings) to 22 s (4×4×4 k-mesh, spin-polarised, light settings) on 4 vCPUs (AMD EPYC), summing to 83 s.", "r²SCAN single point, 3 runs (spin-polarised): from 11 s (20 atoms, 7×7×7 k-mesh) to 16 s (40 atoms, 32 k-points, light settings) on 16 vCPUs (AMD EPYC), summing to 38 s.", "r²SCAN relaxation (20 atoms, 5×5×5 k-mesh, spin-polarised, 5 steps): 13 s on 16 vCPUs (AMD EPYC).", "r²SCAN single point with band energies, 2 runs (20 atoms, 7×7×7 k-mesh, spin-polarised): 12 s (bands at 2 k-points) and 21 s (bands at 47 k-points) on 16 vCPUs (AMD EPYC).", "r²SCAN single point with density of states (20 atoms, 4×4×4 k-mesh, 8×8×8 k-mesh for the density of states, spin-polarised): 15 s on 16 vCPUs (AMD EPYC).", "r²SCAN+SOC single point with density of states (20 atoms, 4×4×4 k-mesh, 8×8×8 k-mesh for the density of states): 47 s on 16 vCPUs (AMD EPYC).", "Together these used 45 vCPU-minutes."]}}